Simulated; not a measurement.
{"formula": "Rb2TeO3", "space_group": "C2/m", "property": "orbital make-up of the electronic states", "method": {"name": "r²SCAN, with Löwdin's projections of the states", "program": "our DFT code", "known_error": "In our tests on 61 crystals, our DFT code and VASP agreed within 0.05 eV on a centre and 1 point on a share nine times in ten, but another choice of orbitals often changes a share by 10 to 60% of itself, and typically moves a centre by 0.1 eV, or by 0.3 for an early metal's d and 0.7 for a metal's p."}, "notes": ["Our DFT code projects the states on free atoms' orbitals, made orthogonal by Löwdin's method, and our own script averages over energy, so counts and shares are approximate.", "A shell's centre is the mean energy of the middle 80% of its filled states, over all its element's atoms, and its marks are the means around their 10% and 90% points. Its count includes its share of the bonds, so a formally empty shell has one too.", "What a shell has below the lowest energy that is counted, as in the 2s bands of N, O and F, is left out, so its count can be short.", "Energies are from the valence-band top, and states are counted down to −12 eV, or −17 for Rb 4p and Te 5s. A shell may have gaps between its marks, so its centre is a mean and needn't be a level. Weight in a distant band can pull a mark far out, and the centre too.", "The shares of the highest filled and the lowest empty state are means over any states that are degenerate with them. Those within 0.3 eV can differ, since a flatter band nearby can outweigh that state.", "The rest of the states lies in shells that aren't named, such as most elements' outer s, or in no orbital, as between the atoms. Most metals' empty p shells aren't projected on, so their neighbours' counts and shares take in part of that weight.", "These states are calculated without spin–orbit coupling, which would split Rb 4p and Te 5p.", "The remaining notes are on the crystal's structure and ground state.", "A real form can lie above another if it is made at high pressure or temperature. DFT can also misrank two forms, as r²SCAN puts rutile above anatase, and hcp Co above bcc.", "The gap in r²SCAN is typically 20 to 30% too narrow, by our tests."], "caution": "The crystal's structure or ground state is in some doubt; see the notes after the results.", "structure": {"cell": {"a": 11.636, "b": 6.448, "c": 7.506, "beta": 93.78}, "sites": [["Rb", "2a", 0, 0, 0], ["Rb", "2c", 0, 0, 0.5], ["Rb", "4i", 0.3187, 0, 0.3663], ["Te", "4i", 0.3353, 0, 0.8452], ["O", "4i", 0.1822, 0, 0.7594], ["O", "8j", 0.1095, 0.2775, 0.2812]], "relaxed_in": "r²SCAN", "starting_structure": "a calculated one from the Materials Project"}, "values": {"filled_shells": {"Rb 4p": {"electrons_per_atom": 6.0, "centre_eV": -9.14, "lower_mark_eV": -9.6, "upper_mark_eV": -8.3}, "Te 5s": {"electrons_per_atom": 1.2, "centre_eV": -7.82, "lower_mark_eV": -9.2, "upper_mark_eV": -1.4}, "Te 5p": {"electrons_per_atom": 2.1, "centre_eV": -3.39, "lower_mark_eV": -4.8, "upper_mark_eV": -1.5}, "O 2p": {"electrons_per_atom": 5.1, "centre_eV": -1.47, "lower_mark_eV": -4.1, "upper_mark_eV": -0.3}}, "shares_within_0.3_eV_of_the_valence_band_top_percent": {"O 2p": 75, "Te 5p": 9, "Te 5s": 7, "the rest": 8}, "shares_within_0.3_eV_of_the_conduction_band_bottom_percent": {"Te 5p": 44, "O 2p": 26, "the rest": 30}, "shares_of_the_highest_filled_state_percent": {"O 2p": 73, "Te 5p": 11, "Te 5s": 9, "the rest": 7}, "shares_of_the_lowest_empty_state_percent": {"Te 5p": 38, "O 2p": 24, "the rest": 38}}, "ground_state": {"method": "r²SCAN", "program": "our DFT code", "energy_above_hull_meV_per_atom": 11, "magnetic_order": "none"}, "notes_on_the_results": {"notes": ["The highest energy at which Rb 4p holds most of the states is −8.34 eV, with no empty range between that and the next filled states.", "The remaining notes are on the crystal's structure and ground state.", "The crystal lies 11 meV per atom above another structure of this formula, one built by analogy with a form of K₂TeO₃, in space group P-3."]}, "run_times": {"this_property": ["Our DFT code, r²SCAN single point with density of states (12 atoms, 100 k-points, 800-point k-mesh for the density of states): 30 s on 16 vCPUs (AMD EPYC)."]}}